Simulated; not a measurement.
{"material": "Pd(001) on GeO₂(0001) (quartz structure)", "family": "metal films on oxides and halides", "design": {"metal": "Pd(001)", "substrate": "GeO2(0001)"}, "interface": "Pd(001) on GeO₂(0001) (quartz structure)", "metal_structure": "fcc", "model": "A clean film on a clean face, at 0 K. It is strained to a common cell with at least six of its atoms to a layer, and never to a smaller one or a multiple of that, even where the two lattices match, so it usually meets the face at many different sites. The work of adhesion is the work to part them, or twice the metal's surface energy if that is less. The contact angle follows from it by the Young–Dupré equation.", "method": "r²SCAN+rVV10 with PAW at 450 eV, in the DFT code. The learned potential PET-MAD searched for the face's reconstruction and the film's placing, and DFT relaxed the lowest that it found, with the ceramic's lower half held and the film's outer layers rigid. There is no dipole correction. Each material's crystal and surface energy, and an insulator's band edges, were calculated once beforehand, and aren't among this design's timed runs.", "check_against_measurements": {"summary": "The work of adhesion was compared with published wetting, mostly read at second hand (Harding 1970, Ogino 1973, Li 1992, Gladkikh 2015, and others). Nearly all is of liquid drops, whose works were divided by 0.78, the median ratio of the liquids' measured tensions to the calculated surface energies. On 46 pairs, changes were 0.73 J/m² off, against 0.84 for predicting none, but changes of substrate alone were no better than predicting none, and Fe, Co and Ni on silica came out about 1 J/m² too low. So the least change is supported only for a change of metal. A single contact angle, fitted to all pairs, does better, at 0.60. Pairs that reacted in the laboratory were left out, though some are allowed here, such as Ti on MgO. The angle was not scored, and the height and the barrier are unchecked. Three pairs that were found later, on Y₂O₃ and BaTiO₃, were missed by 0.4 to 0.6 J/m², and leave those figures nearly as they are. Only 16 of the listed crystals were compared, so the rest are unchecked, as are films of Sb, Bi and compounds.", "properties": {"work of adhesion": {"bar": "missed, with an error in a change of 0.73 J/m² where at most 0.45 was allowed, and 73% of signs right where 80% were needed", "least_change_taken_as_resolved": "0.8 J/m²"}}, "failed": {"a work of adhesion's change between two substrates": "an error in a change of 0.68 J/m², against a bar of 0.45 and 0.60 for predicting no change"}}, "known_limit": "The work to part is the strained film's, while the metal's surface energy is the unstrained one. The contact angle, the cap on the work of adhesion and any interface energy therefore mix the two, and may be biased where the strain changes the film's area by over 5%, as it does in this cell. The size of that bias wasn't calculated.", "warnings": ["A barrier below about 1 eV may be no barrier at all, since r²SCAN's Fermi level stops near its own conduction edge, which lies up to 0.8 eV below HSE06's."], "work_of_adhesion_J_per_m2": 0.53, "work_to_part_J_per_m2": 0.53, "work_to_part_before_sides_relax_J_per_m2": 0.54, "work_to_part_by_PET_MAD_J_per_m2": 0.29, "given_back_as_sides_relax_J_per_m2": {"film": 0.0, "ceramic": 0.01}, "contact_angle_degrees": 138, "metal_surface_energy_J_per_m2": 2.1, "ceramic_surface_energy_mean_of_both_faces_J_per_m2": 1.03, "first_layer_above_highest_ceramic_atom_angstrom": 2.66, "first_layer_to_nearest_ceramic_atom": {"Pd–O": {"least_angstrom": 2.68, "mean_angstrom": 2.97, "film_atoms": 15, "film_atoms_near_the_least": 9, "near_means_within_angstrom": 0.35}, "Pd–Ge": {"least_angstrom": 3.35, "mean_angstrom": 3.66, "film_atoms": 15, "film_atoms_near_the_least": 10, "near_means_within_angstrom": 0.35}}, "in_the_top_angstrom_of_a_cell_of_the_bare_face": "3 O and 2 Ge", "area_angstrom2": 105.0, "film_principal_strains": [-0.02, -0.057], "angle_as_laid_between_film_shortest_in_plane_bond_and_face_shortest_repeat_degrees": 12.2, "k_mesh": [3, 2, 1], "electron_barrier_with_HSE06_edges_eV": 0.53, "ceramic_HSE06_gap_on_its_mesh_eV": 5.49, "barrier_range_over_the_middle_atoms_eV": 0.15, "barrier_definition": "The bulk's HSE06 conduction edge, lined up on the electrostatic potential at the slab's middle atoms, less the slab's r²SCAN+rVV10 Fermi level. The range is the span of those atoms' line-ups. That span is between single sites of a thin, relaxed slab, and isn't the mean's error. In 173 test designs the innermost atoms alone moved the mean by at most about 0.25 eV.", "bulk_HSE06_and_r2SCAN_edges_seconds_on_16_CPUs": 22, "structure_relaxed_by_PET_MAD": {"cell_angstrom": [[-7.386, 4.264, 0.0], [-2.462, -12.792, 0.0], [0.0, 0.0, 34.181]], "elements": ["O", "O", "O", "O", "O", "Ge", "Ge", "Ge", "Ge", "Ge", "O", "O", "O", "O", "O", "O", "O", "O", "O", "O", "Ge", "Ge", "Ge", "Ge", "Ge", "O", "O", "O", "O", "O", "O", "O", "O", "O", "O", "Ge", "Ge", "Ge", "Ge", "Ge", "O", "O", "O", "O", "O", "O", "O", "O", "O", "O", "Ge", "Ge", "Ge", "Ge", "Ge", "O", "O", "O", "O", "O", "O", "O", "O", "O", "O", "Ge", "Ge", "Ge", "Ge", "Ge", "O", "O", "O", "O", "O", "O", "O", "O", "O", "O", "Ge", "Ge", "Ge", "Ge", "Ge", "O", "O", "O", "O", "O", "O", "O", "O", "O", "O", "Ge", "Ge", "Ge", "Ge", "Ge", "O", "O", "O", "O", "O", "O", "O", "O", "O", "O", "Ge", "Ge", "Ge", "Ge", "Ge", "O", "O", "O", "O", "O", "O", "O", "O", "O", "O", "Ge", "Ge", "Ge", "Ge", "Ge", "O", "O", "O", "O", "O", "Pd", "Pd", "Pd", "Pd", "Pd", "Pd", "Pd", "Pd", "Pd", "Pd", "Pd", "Pd", "Pd", "Pd", "Pd", "Pd", "Pd", "Pd", "Pd", "Pd", "Pd", "Pd", "Pd", "Pd", "Pd", "Pd", "Pd", "Pd", "Pd", "Pd", "Pd", "Pd", "Pd", "Pd", "Pd", "Pd", "Pd", "Pd", "Pd", "Pd", "Pd", "Pd", "Pd", "Pd", "Pd", "Pd", "Pd", "Pd", "Pd", "Pd", "Pd", "Pd", "Pd", "Pd", "Pd", "Pd", "Pd", "Pd", "Pd", "Pd"], "positions_angstrom": [[-4.427, 2.244, 5.597], [-4.427, -6.284, 5.597], [-9.351, -6.284, 5.597], [-1.965, -2.02, 5.597], [-6.889, -2.02, 5.597], [-6.109, -9.1, 6.151], [-3.647, -4.836, 6.151], [-8.571, -4.836, 6.151], [-1.185, -0.572, 6.151], [-6.109, -0.572, 6.151], [-6.916, 3.699, 5.665], [-6.916, -4.829, 5.665], [-4.454, -9.093, 5.665], [-4.454, -0.565, 5.665], [-1.993, -4.829, 5.665], [-6.959, -7.739, 5.5], [-4.497, -3.475, 5.5], [-2.035, -7.739, 5.5], [-2.035, 0.789, 5.5], [-6.959, 0.789, 5.5], [-8.541, -7.676, 6.218], [-6.079, -3.412, 6.218], [-3.617, -7.676, 6.218], [-3.617, 0.853, 6.218], [-1.155, -3.412, 6.218], [-8.588, -4.806, 7.902], [-6.127, -0.542, 7.902], [-3.665, -4.806, 7.902], [-6.127, -9.071, 7.902], [-1.203, -0.542, 7.902], [-8.482, -7.591, 7.98], [-6.02, -3.327, 7.98], [-3.558, -7.591, 7.98], [-3.558, 0.937, 7.98], [-1.096, -3.327, 7.98], [-7.49, -8.69, 8.916], [-5.028, -4.426, 8.916], [-2.567, -8.69, 8.916], [-2.567, -0.162, 8.916], [-7.49, -0.162, 8.916], [-3.612, -10.022, 9.336], [-1.15, -5.758, 9.336], [-6.074, -5.758, 9.336], [-6.074, 2.77, 9.336], [-3.612, -1.494, 9.336], [-6.797, -8.183, 10.434], [-4.336, -3.919, 10.434], [-1.874, -8.183, 10.434], [-1.874, 0.345, 10.434], [-6.797, 0.345, 10.434], [-6.03, -6.671, 10.822], [-3.568, -2.407, 10.822], [-8.492, -2.407, 10.822], [-3.568, -10.935, 10.822], [-6.03, 1.858, 10.822], [-9.293, -6.887, 11.302], [-6.831, -2.623, 11.302], [-4.37, -6.887, 11.302], [-4.37, 1.641, 11.302], [-1.908, -2.623, 11.302], [-6.832, -5.936, 12.193], [-4.37, -1.672, 12.193], [-1.908, -5.936, 12.193], [-4.37, -10.2, 12.193], [-6.832, 2.592, 12.193], [-8.486, -6.17, 12.684], [-6.024, -1.906, 12.684], [-3.562, -6.17, 12.684], [-6.024, -10.434, 12.684], [-1.1, -1.906, 12.684], [-1.645, -8.873, 13.249], [-6.572, -0.349, 13.256], [-4.116, -4.616, 13.258], [-6.564, -8.873, 13.254], [-1.634, -0.342, 13.253], [-8.673, -7.219, 14.087], [-6.224, -2.961, 14.082], [-3.757, -7.229, 14.082], [-3.75, 1.305, 14.085], [-1.299, -2.964, 14.079], [-7.648, -8.534, 14.571], [-5.202, -4.275, 14.574], [-2.726, -8.539, 14.571], [-2.718, -0.005, 14.572], [-7.661, -0.012, 14.571], [-3.635, -9.972, 14.999], [-1.21, -5.691, 15.002], [-6.139, -5.687, 15.012], [-6.128, 2.843, 14.982], [-3.631, -1.44, 14.98], [-6.887, -8.117, 16.103], [-4.442, -3.845, 16.101], [-1.965, -8.119, 16.101], [-1.963, 0.417, 16.107], [-6.905, 0.422, 16.099], [-6.239, -6.553, 16.503], [-3.772, -2.286, 16.478], [-1.311, -6.557, 16.493], [-3.766, -10.815, 16.501], [-6.264, 1.994, 16.478], [-2.351, -11.124, 17.518], [-7.245, -2.624, 17.444], [-4.787, -6.845, 17.466], [-4.829, 1.694, 17.458], [-2.354, -2.645, 17.465], [-7.242, -5.608, 17.594], [-4.744, -1.262, 17.522], [-2.283, -5.593, 17.591], [-4.762, -9.815, 17.546], [-7.27, 2.982, 17.529], [-2.408, -11.256, 19.253], [-7.257, -2.751, 19.179], [-4.824, -6.999, 19.2], [-4.882, 1.538, 19.191], [-2.388, -2.778, 19.201], [-3.288, -9.948, 20.021], [-8.099, -1.438, 19.983], [-5.673, -5.69, 20.0], [-5.726, 2.868, 19.953], [-3.209, -1.425, 19.952], [-0.74, 0.093, 19.834], [-8.063, -4.16, 19.833], [-5.671, -8.417, 19.773], [-5.648, 0.089, 19.788], [-3.154, -4.211, 19.84], [-7.325, 2.93, 19.26], [-7.279, -5.621, 19.326], [-4.867, -9.866, 19.273], [-4.8, -1.324, 19.255], [-2.325, -5.642, 19.325], [-3.269, 1.523, 19.831], [-3.219, -7.041, 19.869], [-8.198, -6.97, 19.943], [-0.768, -2.757, 19.827], [-5.637, -2.759, 19.791], [-4.7, -1.918, 22.62], [-2.069, -2.481, 22.636], [-6.829, 1.198, 22.613], [-5.19, -4.472, 22.589], [-2.578, -5.034, 22.634], [-7.337, -1.349, 22.573], [-5.678, -7.036, 22.628], [-3.053, -7.595, 22.574], [-7.821, -3.916, 22.581], [-6.182, -9.588, 22.624], [-3.552, -10.156, 22.56], [-8.302, -6.481, 22.596], [-4.198, 0.641, 22.616], [-4.038, -12.721, 22.582], [-8.798, -9.038, 22.617], [-5.775, -0.363, 24.652], [-3.137, -0.913, 24.661], [-0.511, -1.489, 24.666], [-6.274, -2.916, 24.644], [-3.646, -3.474, 24.669], [-1.009, -4.051, 24.666], [-6.76, -5.47, 24.658], [-4.13, -6.036, 24.667], [-1.505, -6.612, 24.653], [-7.242, -8.033, 24.671], [-4.606, -8.594, 24.655], [-1.995, -9.169, 24.642], [-7.731, -10.598, 24.669], [-5.094, -11.149, 24.648], [-2.482, -11.724, 24.651], [-4.702, -1.917, 26.735], [-2.076, -2.486, 26.735], [-6.835, 1.21, 26.735], [-5.194, -4.476, 26.735], [-2.568, -5.044, 26.735], [-7.328, -1.348, 26.735], [-5.686, -7.034, 26.735], [-3.06, -7.602, 26.735], [-7.82, -3.907, 26.735], [-6.179, -9.592, 26.735], [-3.553, -10.161, 26.735], [-8.312, -6.465, 26.735], [-4.209, 0.641, 26.735], [-4.045, -12.72, 26.735], [-8.805, -9.024, 26.735], [-5.768, -0.354, 28.681], [-3.142, -0.922, 28.681], [-0.516, -1.491, 28.681], [-6.261, -2.912, 28.681], [-3.635, -3.481, 28.681], [-1.009, -4.049, 28.681], [-6.753, -5.47, 28.681], [-4.127, -6.039, 28.681], [-1.501, -6.608, 28.681], [-7.246, -8.029, 28.681], [-4.62, -8.598, 28.681], [-1.994, -9.166, 28.681], [-7.738, -10.587, 28.681], [-5.112, -11.156, 28.681], [-2.486, -11.724, 28.681]]}, "structure_relaxed_by_DFT": {"cell_angstrom": [[-7.386, 4.264, 0.0], [-2.462, -12.792, 0.0], [0.0, 0.0, 34.181]], "elements": ["O", "O", "O", "O", "O", "Ge", "Ge", "Ge", "Ge", "Ge", "O", "O", "O", "O", "O", "O", "O", "O", "O", "O", "Ge", "Ge", "Ge", "Ge", "Ge", "O", "O", "O", "O", "O", "O", "O", "O", "O", "O", "Ge", "Ge", "Ge", "Ge", "Ge", "O", "O", "O", "O", "O", "O", "O", "O", "O", "O", "Ge", "Ge", "Ge", "Ge", "Ge", "O", "O", "O", "O", "O", "O", "O", "O", "O", "O", "Ge", "Ge", "Ge", "Ge", "Ge", "O", "O", "O", "O", "O", "O", "O", "O", "O", "O", "Ge", "Ge", "Ge", "Ge", "Ge", "O", "O", "O", "O", "O", "O", "O", "O", "O", "O", "Ge", "Ge", "Ge", "Ge", "Ge", "O", "O", "O", "O", "O", "O", "O", "O", "O", "O", "Ge", "Ge", "Ge", "Ge", "Ge", "O", "O", "O", "O", "O", "O", "O", "O", "O", "O", "Ge", "Ge", "Ge", "Ge", "Ge", "O", "O", "O", "O", "O", "Pd", "Pd", "Pd", "Pd", "Pd", "Pd", "Pd", "Pd", "Pd", "Pd", "Pd", "Pd", "Pd", "Pd", "Pd", "Pd", "Pd", "Pd", "Pd", "Pd", "Pd", "Pd", "Pd", "Pd", "Pd", "Pd", "Pd", "Pd", "Pd", "Pd", "Pd", "Pd", "Pd", "Pd", "Pd", "Pd", "Pd", "Pd", "Pd", "Pd", "Pd", "Pd", "Pd", "Pd", "Pd", "Pd", "Pd", "Pd", "Pd", "Pd", "Pd", "Pd", "Pd", "Pd", "Pd", "Pd", "Pd", "Pd", "Pd", "Pd"], "positions_angstrom": [[-4.427, 2.244, 5.597], [-4.427, -6.284, 5.597], [-9.351, -6.284, 5.597], [-1.965, -2.02, 5.597], [-6.889, -2.02, 5.597], [-6.109, -9.1, 6.151], [-3.647, -4.836, 6.151], [-8.571, -4.836, 6.151], [-1.185, -0.572, 6.151], [-6.109, -0.572, 6.151], [-6.916, 3.699, 5.665], [-6.916, -4.829, 5.665], [-4.454, -9.093, 5.665], [-4.454, -0.565, 5.665], [-1.993, -4.829, 5.665], [-6.959, -7.739, 5.5], [-4.497, -3.475, 5.5], [-2.035, -7.739, 5.5], [-2.035, 0.789, 5.5], [-6.959, 0.789, 5.5], [-8.541, -7.676, 6.218], [-6.079, -3.412, 6.218], [-3.617, -7.676, 6.218], [-3.617, 0.853, 6.218], [-1.155, -3.412, 6.218], [-8.588, -4.806, 7.902], [-6.127, -0.542, 7.902], [-3.665, -4.806, 7.902], [-6.127, -9.071, 7.902], [-1.203, -0.542, 7.902], [-8.482, -7.591, 7.98], [-6.02, -3.327, 7.98], [-3.558, -7.591, 7.98], [-3.558, 0.937, 7.98], [-1.096, -3.327, 7.98], [-7.49, -8.69, 8.916], [-5.028, -4.426, 8.916], [-2.567, -8.69, 8.916], [-2.567, -0.162, 8.916], [-7.49, -0.162, 8.916], [-3.612, -10.022, 9.336], [-1.15, -5.758, 9.336], [-6.074, -5.758, 9.336], [-6.074, 2.77, 9.336], [-3.612, -1.494, 9.336], [-6.797, -8.183, 10.434], [-4.336, -3.919, 10.434], [-1.874, -8.183, 10.434], [-1.874, 0.345, 10.434], [-6.797, 0.345, 10.434], [-6.03, -6.671, 10.822], [-3.568, -2.407, 10.822], [-8.492, -2.407, 10.822], [-3.568, -10.935, 10.822], [-6.03, 1.858, 10.822], [-9.293, -6.887, 11.302], [-6.831, -2.623, 11.302], [-4.37, -6.887, 11.302], [-4.37, 1.641, 11.302], [-1.908, -2.623, 11.302], [-6.832, -5.936, 12.193], [-4.37, -1.672, 12.193], [-1.908, -5.936, 12.193], [-4.37, -10.2, 12.193], [-6.832, 2.592, 12.193], [-8.486, -6.17, 12.684], [-6.024, -1.906, 12.684], [-3.562, -6.17, 12.684], [-6.024, -10.434, 12.684], [-1.1, -1.906, 12.684], [-1.657, -8.878, 13.24], [-6.588, -0.354, 13.245], [-4.127, -4.617, 13.241], [-6.581, -8.877, 13.234], [-1.653, -0.347, 13.236], [-8.688, -7.241, 14.058], [-6.238, -2.98, 14.053], [-3.77, -7.246, 14.055], [-3.765, 1.286, 14.057], [-1.311, -2.98, 14.054], [-7.662, -8.549, 14.572], [-5.215, -4.288, 14.574], [-2.741, -8.55, 14.576], [-2.737, -0.02, 14.573], [-7.675, -0.024, 14.578], [-3.658, -9.978, 14.98], [-1.229, -5.698, 14.991], [-6.146, -5.705, 14.983], [-6.133, 2.825, 14.967], [-3.656, -1.45, 14.964], [-6.876, -8.123, 16.07], [-4.444, -3.848, 16.073], [-1.97, -8.116, 16.08], [-1.961, 0.412, 16.075], [-6.902, 0.421, 16.076], [-6.233, -6.558, 16.5], [-3.782, -2.285, 16.488], [-1.315, -6.554, 16.508], [-3.777, -10.815, 16.504], [-6.264, 1.992, 16.492], [-2.346, -11.13, 17.47], [-7.231, -2.632, 17.405], [-4.768, -6.858, 17.42], [-4.826, 1.675, 17.441], [-2.349, -2.659, 17.425], [-7.249, -5.618, 17.557], [-4.761, -1.269, 17.51], [-2.288, -5.598, 17.59], [-4.792, -9.832, 17.522], [-7.279, 2.984, 17.507], [-2.409, -11.244, 19.223], [-7.248, -2.757, 19.157], [-4.817, -6.985, 19.173], [-4.881, 1.546, 19.195], [-2.381, -2.775, 19.179], [-3.264, -9.906, 19.953], [-8.067, -1.423, 19.943], [-5.661, -5.654, 19.93], [-5.717, 2.9, 19.913], [-3.184, -1.399, 19.896], [-0.777, 0.111, 19.763], [-8.1, -4.161, 19.749], [-5.698, -8.397, 19.703], [-5.668, 0.094, 19.752], [-3.17, -4.201, 19.794], [-7.327, 2.945, 19.256], [-7.285, -5.624, 19.306], [-4.867, -9.852, 19.27], [-4.799, -1.32, 19.263], [-2.315, -5.639, 19.346], [-3.258, 1.52, 19.799], [-3.212, -7.055, 19.83], [-8.185, -7.002, 19.872], [-0.75, -2.773, 19.767], [-5.619, -2.783, 19.74], [-4.707, -1.92, 22.63], [-2.079, -2.489, 22.639], [-6.837, 1.212, 22.616], [-5.197, -4.479, 22.586], [-2.581, -5.036, 22.633], [-7.337, -1.341, 22.59], [-5.687, -7.042, 22.634], [-3.062, -7.596, 22.589], [-7.821, -3.908, 22.61], [-6.175, -9.594, 22.623], [-3.552, -10.162, 22.606], [-8.301, -6.47, 22.619], [-4.208, 0.638, 22.621], [-4.039, -12.728, 22.592], [-8.793, -9.028, 22.617], [-5.774, -0.358, 24.652], [-3.14, -0.922, 24.659], [-0.512, -1.489, 24.659], [-6.272, -2.914, 24.648], [-3.647, -3.484, 24.664], [-1.008, -4.051, 24.664], [-6.754, -5.469, 24.656], [-4.13, -6.043, 24.658], [-1.504, -6.61, 24.65], [-7.245, -8.031, 24.669], [-4.611, -8.602, 24.656], [-1.993, -9.167, 24.653], [-7.736, -10.593, 24.66], [-5.104, -11.159, 24.652], [-2.487, -11.726, 24.652], [-4.702, -1.919, 26.712], [-2.076, -2.488, 26.712], [-6.835, 1.208, 26.712], [-5.194, -4.477, 26.712], [-2.568, -5.046, 26.712], [-7.328, -1.35, 26.712], [-5.686, -7.036, 26.712], [-3.06, -7.604, 26.712], [-7.82, -3.909, 26.712], [-6.179, -9.594, 26.712], [-3.553, -10.163, 26.712], [-8.312, -6.467, 26.712], [-4.209, 0.64, 26.712], [-4.045, -12.721, 26.712], [-8.805, -9.026, 26.712], [-5.769, -0.356, 28.658], [-3.143, -0.924, 28.658], [-0.517, -1.493, 28.658], [-6.261, -2.914, 28.658], [-3.635, -3.482, 28.658], [-1.009, -4.051, 28.658], [-6.753, -5.472, 28.658], [-4.127, -6.041, 28.658], [-1.501, -6.61, 28.658], [-7.246, -8.031, 28.658], [-4.62, -8.599, 28.658], [-1.994, -9.168, 28.658], [-7.738, -10.589, 28.658], [-5.112, -11.158, 28.658], [-2.486, -11.726, 28.658]]}, "run_times": ["search of a film's placings with PET-MAD (195 atoms): 117 s on 16 vCPUs (AMD EPYC).", "r²SCAN+rVV10 relaxation of a slab, 5 runs (60 to 195 atoms): 92 to 517 s each on 16 vCPUs (AMD EPYC, Intel Xeon).", "r²SCAN+rVV10 levels of a slab (195 atoms): 244 s on 16 vCPUs (AMD EPYC)."]}